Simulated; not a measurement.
{"formula": "NH4CsF2", "space_group": "Pnma", "property": "lattice thermal conductivity", "of": {"temperature_K": 300}, "method": {"name": "the phonons' Boltzmann equation with three-phonon, four-phonon and isotope scattering, and wave-like tunnelling between branches, on forces from r²SCAN", "program": "The DFT code, phono3py 4.13 and FourPhonon 1.3, with our own scripts for the force constants", "known_error": "In our tests near 300 K, some in PBEsol, crystals that were too anharmonic for this method or had imaginary modes came out at 0.3 to 4 times the measured value."}, "notes": ["The crystal is taken as perfectly ordered, and any mixing of its elements on one kind of site, as in a solid solution, would usually lower the conductivity, and greatly if their masses differ widely.", "An element's sites are numbered in the order in which the structure lists them.", "Wavevectors q are in the reciprocal axes of the conventional cell.", "The remaining notes are on the crystal's structure and ground state.", "The gap in r²SCAN is typically 20 to 30% too narrow, by our tests."], "caution": "Some of these results are doubtful; see the notes after them.", "values": {"conductivity_W_per_m_K": null}, "structure": {"cell": {"a": 7.189, "b": 4.139, "c": 13.622}, "sites": [["Cs", "4c", 0.1084, 0.25, 0.1444], ["N", "4c", 0.3574, 0.25, 0.8934], ["H", "4c", 0.2658, 0.25, 0.8331], ["H", "4c", 0.4895, 0.25, 0.8639], ["H", "8d", 0.1698, 0.545, 0.4361], ["F", "4c", 0.1365, 0.25, 0.7398], ["F", "4c", 0.2593, 0.25, 0.4984]], "relaxed_in": "r²SCAN", "starting_structure": "a calculated one from the Materials Project"}, "ground_state": {"method": "r²SCAN", "program": "dft", "energy_above_hull_meV_per_atom": 0, "magnetic_order": "none"}, "notes_on_the_results": {"notes": ["The conductivity isn't settled, since at 300 K the calculated widths of its phonons are on average 18.1% of their frequencies, counting none as over 100%, and we trust this perturbation theory only up to 8%. Without four-phonon scattering, whose calculated rates are unsure once they are so high, the mean width would be 9.0%. The fitted force constants give no imaginary phonon.", "The solution itself came to 0.88 W/(m K), as a mean over directions. That and the figures below may be far off, and count as no values. In our tests, crystals that were too anharmonic mostly came out at 0.4 to 0.9 times their measured conductivities, but CuI at 4 times. The force constants were fitted to the forces in 46 randomly displaced supercells, with Born charges found by perturbation theory with r²SCAN.", "By direction, the solution came to 0.97 W/(m K) along a, 0.84 along b and 0.83 along c.", "The heat capacity is 1.77 MJ/(m³ K). In displacements as large as classical thermal motion's, the cubic forces are 22% of the harmonic ones. The strongest bonds set that figure, which says little of a loosely held atom. Over all the modes, most of which carry little heat, the phonons' widths are on average 18.1% of their frequencies, and would be 9.0% without four-phonon scattering. Four-phonon collisions make 22% of the scattering of those that carry the heat.", "Half of the heat is carried by phonons below 36 cm⁻¹, and nine tenths below 316, in a spectrum that reaches 3269 and whose widest gap runs from 1783 to 2820. Half is carried by free paths of over 1.8 nm, in modes that hold 2.4% of the heat capacity. Half is carried by phonons that are faster than 1.4 km/s, and half by those that live longer than 1.5 ps. These medians follow whichever modes still carry the heat, so more scattering can raise them.", "By frequency, in steps of 50 cm⁻¹ from zero, the shares of the heat are 62, 12, 7, 4, 1, 2, 6 and 4%, with 2% above 400. By branch, counted from the lowest at each wavevector, the first 6 carry 19, 20, 10, 6, 5 and 2%, and the other 90 together 39%.", "These are the 8 modes with the largest shares of the heat on this mesh of 165 wavevectors, each with its number of equivalent wavevectors, its frequency, speed and lifetime, and their joint share: branch 1 at q = (1/5, 0, 1/3), ×4, 19 cm⁻¹, 1.4 km/s, 12 ps, 4.4%; branch 1 at q = (1/5, 1/11, 1/3), ×8, 21 cm⁻¹, 1.4 km/s, 6.3 ps, 3.7%; branch 2 at q = (1/5, 1/11, 0), ×4, 21 cm⁻¹, 1.6 km/s, 8.2 ps, 3.6%; branch 2 at q = (1/5, 1/11, 1/3), ×8, 24 cm⁻¹, 1.6 km/s, 3.8 ps, 2.7%; branch 2 at q = (0, 0, 1/3), ×2, 15 cm⁻¹, 1.8 km/s, 6.7 ps, 2.1%; branch 2 at q = (0, 1/11, 0), ×2, 14 cm⁻¹, 1.9 km/s, 6.9 ps, 1.9%; branch 2 at q = (1/5, 0, 0), ×2, 15 cm⁻¹, 1.5 km/s, 6.9 ps, 1.8%; branch 3 at q = (0, 1/11, 0), ×2, 22 cm⁻¹, 2.2 km/s, 4.0 ps, 1.6%. The modes nearest Γ also stand for the longer waves that the mesh misses, so their shares, and those of the lowest frequencies, depend on the mesh. The four-phonon rates are sampled at random, so the lifetime and share of a mode that is scattered mostly that way can be far off.", "It would be 11% higher without four-phonon scattering, the same with one isotope of each element, and the same by relaxation times, which treat every collision as resisting the flow. Tunnelling between modes gives 73% of it, or 0.64 W/(m K), which is left out of the shares of the heat above. Our own correction for the longest sound waves, which phono3py's mesh samples poorly, gives 3% of the conductivity. In grains of 100 nm, whose walls scatter every phonon, it is 0.87 W/(m K), or 99% as much. That includes 0.64 W/(m K) of tunnelling, which was calculated again with the walls' scattering added to the modes' widths. Of the heat in those grains, tunnelling aside, half is carried below 39 cm⁻¹ and nine tenths below 318, and the lowest three branches carry 47%. With tunnelling, the conductivity within such a grain is 0.95 W/(m K) along a, 0.83 along b and 0.82 along c. Tunnelling isn't calculated again for the mean values without four-phonon scattering and with one isotope of each element, but is held at 0.64 W/(m K).", "By the fitted force constants, the lowest optical mode at Γ is 32 cm⁻¹, moving the atoms mostly along a, with 81% of its kinetic energy on Cs and 12% on F (11% on F1); and the lowest mode of the waves that double the cell, at q = (0, 0, 1/2), is 17 cm⁻¹, moving the atoms mostly along a, with 73% of its kinetic energy on Cs and 18% on F (10% on F1). Under 40 cm⁻¹ the fit can be off by tens of cm⁻¹, and can hide a weak instability. A mode can be low because its atoms are heavy, so these shares needn't show which atom is held most loosely.", "At 300 K its phonons are strongly damped. Heat then also shifts their frequencies, which is left out, and can change the value by a third or more. The widths and the four-phonon share may be too high, and the conductivity too low, since the crystal has stiff bonds, with phonons up to 3269 cm⁻¹, and where such bonds swing, as in a molecular ion, this method can overstate four-phonon scattering. Hydrogen's zero-point motion is large, and its effect on the force constants is left out. In our test, r²SCAN gave LiH 1.5 times its measured conductivity, and NaH 3 times a pressed pellet's.", "A separate calculation of its harmonic spectrum, by frozen waves, found no imaginary mode at its own wavevectors."]}, "run_times": {"this_property": ["Drawing of randomly displaced supercells: 3 s on 4 vCPUs (AMD EPYC).", "r²SCAN single point, 50 runs: from 5 s (96 atoms, 3 k-points) to 22 s (160 atoms, 6 k-points) on 16 vCPUs (AMD EPYC), summing to 8.2 min.", "r²SCAN DFPT permittivity and Born charges with their ground state (32 atoms, 24 k-points, further k-points of its own for the field's response): 14 s on 16 vCPUs (AMD EPYC).", "phono3py and FourPhonon, phonon Boltzmann transport with three-phonon scattering and randomly sampled four-phonon processes, after a fit of force constants to given forces (32 atoms, 165 three-phonon q-points): 5.8 min on 16 vCPUs (AMD EPYC).", "Together these used 3.8 vCPU-hours."]}}